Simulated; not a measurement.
{"formula": "TaPd2Ag", "space_group": "P4/mmm", "property": "relaxed structure and formation energy", "method": {"name": "r²SCAN", "program": "dft", "known_error": "On alloys and other crystals with few anions or none in our tests, it missed measured formation enthalpies by 0.05 eV per atom and volumes by 1.5% on average. Its competing phases and elements may have used any of our builds. Put on one zero, their energies agreed within 0.13 meV per atom in nine of ten, but about one magnetic run in fifty ended in another state."}, "notes": ["A learned potential took the relaxation's first steps, and DFT finished it. No distortion of lower symmetry was looked for, except any that an order of spins or orbitals brings, so the crystal may be unstable against one.", "The values with spin–orbit coupling rest on a further run, with no atom moved. All the others leave it out.", "The hull is built from a list of measured and predicted phases of these elements, in the same method. Most of those were relaxed by a learned potential and then loosely by DFT, which in a few left the potential's cell as it was.", "In our tests the cohesive energies of 22 transition metals missed by 0.4 eV per atom on average, and a compound carries its elements' errors in proportion.", "The states at the Fermi level are averaged over about 0.1 eV.", "The formation energy is relative to bcc Ta, fcc Pd (ferromagnetic in r²SCAN, unlike the real metal; the moments lower that metal by about 10 meV per Pd atom) and fcc Ag.", "Our list of phases has no other structure of this formula, so none was compared."], "structure": {"cell": {"a": 2.866, "c": 7.857}, "sites": [["Ta", "1a", 0, 0, 0], ["Pd", "2h", 0.5, 0.5, 0.2406], ["Ag", "1b", 0, 0, 0.5]], "relaxed_in": "r²SCAN", "before_relaxation": {"source": "a calculated one from the Alexandria database", "space_group": "P4/mmm", "cell": {"a": 2.903, "c": 7.866}, "sites": [["Ta", "1a", 0, 0, 0], ["Pd", "2h", 0.5, 0.5, 0.2397], ["Ag", "1b", 0, 0, 0.5]]}}, "values": {"formation_energy_eV_per_atom": -0.249, "energy_above_hull_meV_per_atom": 94, "cohesive_energy_eV_per_atom": 5.01, "band_gap_eV": 0.0, "states_at_fermi_level_per_eV_per_atom": 0.53, "unenhanced_sommerfeld_coefficient_mJ_per_K2_per_mol_of_atoms": 1.26, "density_g_per_cm3": 12.91, "volume_Å3_per_atom": 16.13, "magnetic_order": "none", "formation_energy_with_spin_orbit_eV_per_atom": -0.247, "band_gap_with_spin_orbit_eV": 0.0, "states_at_fermi_level_with_spin_orbit_per_eV_per_atom": 0.54, "dimensions_of_bonding": 3, "is_polar": false, "nearest_neighbours_Å": {"Ta–Pd": 2.77, "Ag–Ag": 2.87}, "neighbours": {"Ta": "8 Pd at 2.77 Å and 4 Ta at 2.87 Å [cuboctahedron]", "Pd": "4 Ta at 2.77 Å, 4 Pd at 2.87 Å and 4 Ag at 2.87 Å [cuboctahedron]", "Ag": "4 Ag at 2.87 Å and 8 Pd at 2.87 Å [cuboctahedron]"}, "shortest_distances_of_other_pairs_Å": {"Ta–Ag": 3.93}, "lowest_mixture_of_other_formulas": [{"formula": "TaPd2", "space_group": "Immm", "share_of_atoms": 0.75, "formation_energy_eV_per_atom": -0.456, "structure_is_from": "the Materials Project"}, {"formula": "Ag", "share_of_atoms": 0.25}], "energy_above_that_mixture_meV_per_atom": 94}, "notes_on_the_results": {"notes": ["No lower state came from starting with parallel or opposed spins. The first, coarse run had moments, which died in the relaxation."]}, "run_times": {"relaxation_and_ground_state": ["The learned potential PET-MAD, first guess at the structure, which DFT may not use (4 atoms): 10 s on 4 vCPUs (AMD EPYC).", "r²SCAN single point, 10 runs: from 3 s (4 atoms, 486 k-points, light settings) to 24 s (8 atoms, 288 k-points, spin-polarised, light settings) on 4 vCPUs, summing to 91 s.", "r²SCAN relaxation, 2 runs (4 atoms, 588 k-points, spin-polarised, 5 steps): 16 to 18 s each on 4 vCPUs (AMD EPYC).", "r²SCAN relaxation (4 atoms, 3,240 k-points, 9 steps): 17 s on 16 vCPUs (AMD EPYC).", "r²SCAN single point with band energies (4 atoms, 726 k-points, bands at 288 k-points): 8 s on 4 vCPUs (AMD EPYC).", "r²SCAN single point with density of states (4 atoms, 2,000 k-points): 11 s on 4 vCPUs (AMD EPYC).", "r²SCAN+SOC single point with density of states (4 atoms, 2,000 k-points): 13 s on 16 vCPUs (AMD EPYC).", "Together these used 18 vCPU-minutes."]}}